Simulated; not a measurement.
{"formula": "GdPSeS3", "space_group": "P-1", "property": "effective masses", "method": {"name": "r²SCAN+rVV10 without spin–orbit coupling or phonons, as the bare bands' conductivity masses, averaged over each edge's carriers at 300 K", "program": "The DFT code and BoltzTraP2 26.3.1", "known_error": "We have no test on magnets, whose masses depend strongly on the functional."}, "notes": ["A carrier's mass is the harmonic mean over directions.", "The distance to the next band is the least at one k-point, among the states within 0.1 eV of the edge.", "Spin–orbit coupling on its heavy atoms can change the masses markedly.", "The moments are held in their order, which a real crystal may have lost at 300 K. Another order, even of nearly the same energy, can halve or double a heavy mass.", "The remaining notes are on the crystal's structure and ground state.", "The gap in r²SCAN+rVV10 is typically 20 to 30% too narrow, by our tests.", "r²SCAN+rVV10 can choose the wrong magnetic order, or give one to a crystal that really has none."], "caution": "The crystal's structure or ground state is in some doubt; see the notes after the results.", "values": {"electron_mass_mₑ": 1.2, "electron_masses_by_direction_mₑ": {"at 13° from b": 0.68, "at 22° from the normal to the bc plane": 1.2, "at 19° from c": 5.5}, "electron_mass_within_layers_mₑ": 0.89, "electron_density_of_states_mass_mₑ": 2.1, "effective_density_of_conduction_states_at_300_K_per_cm3": 7.8e+19, "distance_to_the_next_conduction_band_of_its_spin_eV": 0.24, "hole_mass_mₑ": 1.5, "hole_masses_by_direction_mₑ": {"at 14° from [1−1−1]": 0.79, "at 17° from [110]": 2.0, "at 20° from [101]": 3.7}, "hole_mass_within_layers_mₑ": 1.4, "hole_density_of_states_mass_mₑ": 1.9, "effective_density_of_valence_states_at_300_K_per_cm3": 6.4e+19, "distance_to_the_next_valence_band_of_its_spin_eV": 0.15}, "structure": {"cell": {"a": 6.504, "b": 6.693, "c": 6.93, "alpha": 85.99, "beta": 87.73, "gamma": 83.35}, "sites": [["Gd", "2i", 0.2112, 0.2033, 0.0659], ["P", "2i", 0.3032, 0.7666, 0.7938], ["Se", "2i", 0.1139, 0.5206, 0.7469], ["S", "2i", 0.0946, 0.0185, 0.739], ["S", "2i", 0.3792, 0.7696, 0.0811], ["S", "2i", 0.4427, 0.2485, 0.379]], "relaxed_in": "r²SCAN+rVV10", "starting_structure": "a calculated one from the Open Quantum Materials Database"}, "ground_state": {"method": "r²SCAN+rVV10", "program": "dft", "energy_above_hull_meV_per_atom": 26, "magnetic_order": "antiferromagnetic", "kind_of_order_is_decided_in_this_method": false}, "notes_on_the_results": {"notes": ["The magnetic cell is twice as large as the crystal's primitive cell. That folds the bands, so the next band can be the same one, brought from another wavevector.", "The remaining notes are on the crystal's structure and ground state.", "The magnetic order is undecided, since the lowest states are too close to rank with confidence.", "The gap depends on the order: in r²SCAN+rVV10 and on the same k-points, another state, with a net moment of 7.0 μB per formula unit, has a gap that is 0.11 eV narrower."]}, "run_times": {"this_property": ["r²SCAN+rVV10 single point with band energies, 6 runs (24 atoms, 72 k-points, spin-polarised): from 64 s (bands at 1 k-point) to 5.6 min (bands at 320 k-points) on 16 vCPUs (Intel Xeon), summing to 19 min.", "BoltzTraP2, band interpolation and Boltzmann transport (24 atoms, 16 bands, 565 irreducible k-points): 8 s on 4 vCPUs (AMD EPYC).", "Together these used 5.0 vCPU-hours."]}}